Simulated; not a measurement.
{"material": "amorphous Hf₅₅Al₄₅ oxide", "family": "amorphous high-κ oxides", "design": {"base": "Hf", "second": "Al", "second_percent": 45, "third": null, "third_percent": 0, "fourth": null, "fourth_percent": 0, "nitrogen": 0}, "nominal_atomic_percent": {"Al": 16.22, "Hf": 19.82, "O": 63.96}, "method": "One cell of this glass, which learned potentials quenched from the melt and DFT then relaxed. One cell's values scatter about the glass's. Springs kept the hot anions from pairing. So fast a quench leaves more disorder than a real glass has, and the composition may really crystallise or unmix. VASP then calculated the cells in r²SCAN+rVV10 at one k-point, without spin. A cell counts as relaxed if no force is over 0.15 eV/Å. A learned potential proposes how the ions follow a strain or a field, and directions in which it slides are pinned. That can leave one cell's modulus a fifth too high. The moduli are Voigt's averages, an upper bound. Neighbours are counted within 1.32 times the cation's usual distance to its three nearest anions, and their means are over the cations. The mean bond length averages each kind of bond's median. The formation energy is from the elements' crystals and molecules, whose runs had their own cutoff and k-meshes, with no correction. The electrons' responses are plain r²SCAN's. The spectrum is of independent electrons on a finer mesh, with the empty bands raised by HSE06's shift. Tauc's line is fitted where α is 30,000 to 200,000 per cm, and no gap is given where it ends well below the cells' lowest transitions. The index is at 633 nm, from ε∞ in a finite field, with that spectrum's dispersion.", "check_against_measurements": {"summary": "Against measurements on dense films and bulk glasses of oxides and oxynitrides, this method's mean error, and its root-mean-square error in a change, were: density 1% low and 5% (45 cases); Young's modulus 18% low and 21% (29 cases); index 1% high and 3% (34 cases); dielectric constant κ 3% low and 37% (76 cases); Tauc gap 13% low and 23% (31 cases, and 1 with no value). Over amorphous materials of all sorts, they were 1% high and 2% for 50 bond lengths, and 1% high and 13% for 53 coordination numbers. No formation energy or thermal conductivity was compared.", "properties": {"density": {"bar": "met", "least_change_taken_as_resolved": "12%"}, "Young's modulus": {"bar": "missed, with an error in a change of 21% (23% among films), against a bar of 11% and 64% for predicting no change", "least_change_taken_as_resolved": "26%"}, "refractive index": {"bar": "missed, with an error in a change of 4.1% among films, against a bar of 3.5% and 19% for predicting no change", "least_change_taken_as_resolved": "7%"}, "dielectric constant κ": {"bar": "missed, with an error in a change of 37% (45% among films), against a bar of 15% and 90% for predicting no change", "least_change_taken_as_resolved": "57%"}, "Tauc gap": {"bar": "missed, with an error in a change of 23%, against a bar of 9% and 39% for predicting no change", "least_change_taken_as_resolved": "26%"}, "mean bond length": {"bar": "missed, with an error in a change of 2.7% among films, against a bar of 2% and 22% for predicting no change", "least_change_taken_as_resolved": "4%"}, "mean coordination number": {"bar": "missed, with an error in a change of 13% (15% among films), against a bar of 10% and 69% for predicting no change", "least_change_taken_as_resolved": "17%"}}}, "atoms_in_the_cell": {"Al": 16, "Hf": 20, "O": 64}, "density_g_per_cm3": 7.568, "youngs_modulus_gpa": 193.256, "mean_coordination": 5.917, "mean_bond_length_angstrom": 2.021, "formation_energy_ev_per_atom": -3.544, "static_dielectric_constant": 16.687, "refractive_index": 1.98, "tauc_gap_ev": 5.55, "bulk_modulus_gpa": 159.793, "shear_modulus_gpa": 74.419, "electronic_dielectric_constant": 3.824, "hse06_gap_between_levels_at_gamma_ev": 5.413, "failures": [], "structure_from_the_learned_potential": {"cubic_cell_side_angstrom": 10.346, "positions_angstrom": {"Al": [[1.509, 9.074, 1.657], [5.65, 1.325, 5.339], [5.857, 3.789, 4.278], [0.698, 6.815, 3.232], [9.202, 7.241, 7.791], [7.806, 6.338, 3.794], [7.474, 1.126, 1.229], [9.05, 9.044, 10.22], [6.522, 3.335, 10.126], [8.271, 3.868, 2.321], [1.899, 7.349, 7.42], [4.39, 1.028, 0.875], [1.375, 10.196, 8.806], [10.164, 5.675, 5.695], [1.993, 2.765, 9.532], [8.832, 0.715, 8.152]], "Hf": [[4.064, 6.357, 2.508], [7.368, 6.371, 0.354], [5.299, 9.106, 2.816], [4.58, 5.34, 9.184], [3.969, 9.375, 6.49], [5.155, 6.479, 5.885], [4.24, 2.995, 7.111], [2.837, 1.171, 3.922], [2.692, 4.206, 4.447], [0.473, 9.344, 5.565], [0.7, 2.069, 1.906], [0.713, 2.529, 6.583], [3.804, 8.167, 10.296], [1.223, 6.063, 10.25], [9.582, 3.691, 9.723], [7.442, 9.362, 5.693], [6.307, 9.149, 8.962], [8.949, 1.885, 4.393], [7.517, 4.036, 7.253], [8.875, 9.315, 2.692]], "O": [[4.638, 1.034, 6.798], [1.799, 9.178, 7.382], [9.842, 3.417, 2.881], [9.581, 6.102, 4.052], [7.339, 1.017, 5.3], [0.217, 1.965, 10.328], [6.709, 5.421, 4.851], [0.981, 7.185, 1.507], [5.64, 7.239, 9.534], [1.833, 1.487, 8.216], [7.761, 0.003, 10.148], [8.842, 5.736, 6.904], [2.871, 6.748, 8.828], [4.218, 0.475, 2.56], [1.016, 4.432, 5.554], [1.652, 0.37, 2.421], [5.643, 7.352, 1.677], [4.755, 7.478, 4.093], [9.136, 10.053, 4.568], [5.983, 8.229, 6.719], [0.491, 3.749, 8.192], [9.053, 1.079, 2.325], [4.323, 9.28, 8.482], [0.623, 1.564, 4.534], [8.123, 7.825, 9.094], [8.253, 7.978, 1.214], [5.831, 5.516, 7.547], [2.203, 5.954, 3.516], [8.044, 2.976, 0.79], [0.472, 8.534, 3.577], [7.277, 3.041, 3.492], [7.683, 5.509, 2.234], [3.373, 6.097, 0.607], [7.719, 4.679, 9.228], [7.351, 10.221, 7.614], [9.979, 0.78, 6.734], [6.975, 10.18, 2.424], [0.437, 7.008, 8.551], [3.448, 7.408, 6.439], [7.526, 8.067, 3.978], [4.577, 4.677, 3.375], [8.397, 2.432, 8.409], [2.617, 2.494, 5.8], [2.282, 2.912, 2.963], [1.286, 4.109, 0.295], [4.641, 2.323, 4.293], [0.831, 7.157, 5.963], [2.094, 9.282, 10.199], [5.686, 3.233, 8.576], [5.337, 9.914, 4.846], [3.261, 8.396, 1.997], [3.21, 3.892, 8.646], [6.098, 3.136, 6.031], [3.976, 4.732, 5.94], [5.746, 4.837, 0.398], [5.107, 9.717, 0.411], [2.989, 1.851, 0.323], [9.025, 3.27, 5.904], [5.912, 1.897, 0.686], [9.089, 8.467, 6.522], [2.495, 9.906, 5.111], [9.529, 5.597, 0.184], [10.18, 9.462, 1.153], [9.97, 9.897, 8.937]]}}, "structure_relaxed_by_dft": {"cubic_cell_side_angstrom": 10.331, "positions_angstrom": {"Al": [[1.514, 9.066, 1.652], [5.646, 1.325, 5.337], [5.862, 3.773, 4.287], [0.706, 6.802, 3.226], [9.196, 7.24, 7.785], [7.803, 6.327, 3.795], [7.464, 1.133, 1.227], [9.037, 9.03, 10.196], [6.505, 3.341, 10.116], [8.27, 3.869, 2.315], [1.898, 7.328, 7.41], [4.36, 1.038, 0.877], [1.369, 10.177, 8.793], [10.147, 5.649, 5.689], [1.952, 2.764, 9.5], [8.806, 0.719, 8.149]], "Hf": [[4.061, 6.345, 2.499], [7.346, 6.372, 0.355], [5.286, 9.105, 2.808], [4.572, 5.329, 9.167], [3.968, 9.347, 6.472], [5.148, 6.459, 5.87], [4.211, 2.966, 7.118], [2.823, 1.166, 3.929], [2.709, 4.2, 4.455], [0.476, 9.322, 5.558], [0.751, 2.099, 1.85], [0.708, 2.526, 6.572], [3.804, 8.152, 10.277], [1.229, 6.025, 10.24], [9.545, 3.682, 9.706], [7.437, 9.358, 5.674], [6.295, 9.147, 8.951], [8.952, 1.884, 4.376], [7.494, 4.06, 7.23], [8.875, 9.312, 2.683]], "O": [[4.63, 1.012, 6.788], [1.799, 9.155, 7.375], [9.844, 3.401, 2.853], [9.576, 6.085, 4.043], [7.331, 1.018, 5.268], [0.204, 1.938, 10.264], [6.733, 5.395, 4.874], [0.983, 7.165, 1.501], [5.629, 7.233, 9.515], [1.843, 1.478, 8.187], [7.755, 0.021, 10.119], [8.838, 5.731, 6.908], [2.88, 6.729, 8.809], [4.205, 0.484, 2.555], [1.026, 4.42, 5.557], [1.631, 0.376, 2.427], [5.617, 7.355, 1.651], [4.769, 7.465, 4.084], [9.136, 10.045, 4.56], [5.964, 8.212, 6.683], [0.517, 3.747, 8.208], [9.047, 1.076, 2.306], [4.315, 9.258, 8.466], [0.633, 1.562, 4.551], [8.102, 7.816, 9.074], [8.224, 7.984, 1.202], [5.845, 5.528, 7.538], [2.212, 5.945, 3.515], [8.021, 2.971, 0.793], [0.472, 8.516, 3.569], [7.275, 3.04, 3.483], [7.668, 5.505, 2.236], [3.36, 6.071, 0.599], [7.694, 4.678, 9.224], [7.331, 10.209, 7.59], [9.941, 0.794, 6.724], [6.963, 10.168, 2.413], [0.444, 6.996, 8.55], [3.438, 7.377, 6.423], [7.529, 8.055, 3.962], [4.593, 4.694, 3.415], [8.365, 2.442, 8.391], [2.613, 2.484, 5.785], [2.297, 2.913, 2.972], [1.257, 4.064, 0.355], [4.631, 2.327, 4.296], [0.825, 7.139, 5.956], [2.097, 9.276, 10.182], [5.654, 3.255, 8.573], [5.33, 9.908, 4.831], [3.256, 8.381, 1.999], [3.185, 3.878, 8.654], [6.087, 3.115, 6.036], [3.982, 4.706, 5.969], [5.729, 4.839, 0.414], [5.092, 9.718, 0.405], [2.928, 1.848, 0.348], [9.015, 3.283, 5.888], [5.888, 1.901, 0.683], [9.074, 8.458, 6.514], [2.487, 9.868, 5.094], [9.515, 5.588, 0.186], [10.174, 9.44, 1.136], [9.95, 9.866, 8.903]]}}, "run_times": ["melt and quench on the learned potential PET-MAD-S 1.6, 4 runs (97 to 100 atoms): 4,028 to 4,944 s each on 4 vCPUs (AMD EPYC, Intel Xeon).", "r²SCAN+rVV10 relaxation in VASP, 6 runs (97 to 100 atoms): 232 to 399 s each on 16 vCPUs (AMD EPYC, Intel Xeon).", "r²SCAN response to a field in VASP, 4 runs (97 to 100 atoms): 766 to 1,595 s each on 16 vCPUs (AMD EPYC, Intel Xeon).", "r²SCAN+rVV10 force constants in VASP, 4 runs (97 to 100 atoms): 550 to 874 s each on 16 vCPUs (AMD EPYC, Intel Xeon).", "r²SCAN+rVV10 elastic constants in VASP, 6 runs (97 to 100 atoms): 650 to 1,843 s each on 16 vCPUs (AMD EPYC, Intel Xeon).", "HSE06 levels in VASP, 4 runs (97 to 100 atoms): 132 to 432 s each on 16 vCPUs (AMD EPYC, Intel Xeon).", "r²SCAN optical spectrum in VASP, 4 runs (97 to 100 atoms): 400 to 809 s each on 16 vCPUs (AMD EPYC, Intel Xeon).", "melt and quench on the learned potential PET-MAD-S 1.6 (with VASP's single points, to correct its pressure), 2 runs (97 to 100 atoms): 3,298 to 6,639 s each on 4 vCPUs (AMD EPYC, Intel Xeon)."]}